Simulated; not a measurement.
{"series": "Ions by the loss of H from GeHFClₙ, in the gas", "what_changes": "the number of Cl ligands, n", "about": "These values are gathered from the members' own records, and the series may have further members that aren't given here. A pair of members is compared in the methods that have both. The methods disagree on it if two put it in opposite orders, each by more than any stated margin, and it's otherwise too close to tell if one is within that margin. Signs are counted likewise. A percentage is null where the mean size is within the margin. Agreement between methods doesn't show that they're right.", "quantities": [{"quantity": "the threshold at 0 K of dissociative attachment, with the electron on what is lost, in eV", "methods_and_checks": ["A threshold is the least energy that an electron has to bring for the parts at rest, with no barrier or resonance calculated, and a negative one means that the step gives out energy. Single points in PySCF, in a triple-zeta basis with diffuse functions (quadruple zeta for CCSD(T)), on ωB97X-D3(BJ) structures, with a shared spin–orbit shift and, unless the value is vertical, zero-point energy. A member may never have been made. Each ion has the lowest form that any start reached. Other isomers weren't searched for, and may lie lower. Thresholds of attachment aren't checked against measurements."], "members": [{"member": "e⁻ + GeHF → GeF + H⁻", "ωB97M-V": 2.04, "PBE0-D3(BJ)": 2.13, "r²SCAN-D4": 2.08, "B2GP-PLYP-D3(BJ)": 2.23, "CCSD(T)": 2.12}, {"member": "e⁻ + GeHFCl → GeFCl + H⁻", "ωB97M-V": 0.33, "PBE0-D3(BJ)": 0.59, "r²SCAN-D4": 0.61, "B2GP-PLYP-D3(BJ)": 0.6, "CCSD(T)": 0.44}, {"member": "e⁻ + GeHFCl2 → GeFCl2 + H⁻", "ωB97M-V": 2.61, "PBE0-D3(BJ)": 2.67, "r²SCAN-D4": 2.57, "B2GP-PLYP-D3(BJ)": 2.84, "CCSD(T)": 2.78}], "agreement": {"margin": 0.05, "all methods": {"on_each_member's_sign": {"agree": 3, "disagree": 0}, "on_each_pair's_order": {"agree": 3, "disagree": 0}}, "PBE0-D3(BJ) against ωB97M-V": {"on_each_member's_sign": {"agree": 3, "disagree": 0}, "on_each_pair's_order": {"agree": 3, "disagree": 0}, "mean_difference": 0.137, "mean_absolute_difference_as_percent_of_the_mean_size": 8.2, "mean_absolute_difference_in_changes_between_members_as_percent_of_their_mean_size": 8.8}, "r²SCAN-D4 against ωB97M-V": {"on_each_member's_sign": {"agree": 3, "disagree": 0}, "on_each_pair's_order": {"agree": 3, "disagree": 0}, "mean_difference": 0.0933, "mean_absolute_difference_as_percent_of_the_mean_size": 7.2, "mean_absolute_difference_in_changes_between_members_as_percent_of_their_mean_size": 14.0}, "B2GP-PLYP-D3(BJ) against ωB97M-V": {"on_each_member's_sign": {"agree": 3, "disagree": 0}, "on_each_pair's_order": {"agree": 3, "disagree": 0}, "mean_difference": 0.23, "mean_absolute_difference_as_percent_of_the_mean_size": 13.9, "mean_absolute_difference_in_changes_between_members_as_percent_of_their_mean_size": 3.5}, "CCSD(T) against ωB97M-V": {"on_each_member's_sign": {"agree": 3, "disagree": 0}, "on_each_pair's_order": {"agree": 3, "disagree": 0}, "mean_difference": 0.12, "mean_absolute_difference_as_percent_of_the_mean_size": 7.2, "mean_absolute_difference_in_changes_between_members_as_percent_of_their_mean_size": 3.9}}}, {"quantity": "the threshold at 0 K of dissociative ionisation, in eV", "methods_and_checks": ["A threshold is the least energy that an electron has to bring for the parts at rest, with no barrier or resonance calculated, and a negative one means that the step gives out energy. Single points in PySCF, in a triple-zeta basis with diffuse functions (quadruple zeta for CCSD(T)), on ωB97X-D3(BJ) structures, with a shared spin–orbit shift and, unless the value is vertical, zero-point energy. A member may never have been made. Each ion has the lowest form that any start reached. Other isomers weren't searched for, and may lie lower. The check that follows covers only the members that are marked as within it. On 16 measured thresholds of dissociative ionisation (of halomethanes, three hydrides and three carbonyls), ωB97M-V is off by a mean of 0.25 eV (2.1%), which passes the limit of 3% that was set beforehand, as do its trends."], "members": [{"member": "e⁻ + GeHF → GeF⁺ + H + 2 e⁻", "ωB97M-V": 10.23, "PBE0-D3(BJ)": 10.28, "r²SCAN-D4": 10.39, "B2GP-PLYP-D3(BJ)": 10.21, "CCSD(T)": 10.34}, {"member": "e⁻ + GeHFCl → GeFCl⁺ + H + 2 e⁻", "ωB97M-V": 11.81, "PBE0-D3(BJ)": 11.79, "r²SCAN-D4": 11.87, "B2GP-PLYP-D3(BJ)": 11.79, "CCSD(T)": 11.92}, {"member": "e⁻ + GeHFCl2 → GeFCl2⁺ + H + 2 e⁻", "ωB97M-V": 12.25, "PBE0-D3(BJ)": 12.18, "r²SCAN-D4": 12.24, "B2GP-PLYP-D3(BJ)": 12.21, "CCSD(T)": 12.32}], "agreement": {"margin": 0.05, "all methods": {"on_each_member's_sign": {"agree": 3, "disagree": 0}, "on_each_pair's_order": {"agree": 3, "disagree": 0}}, "PBE0-D3(BJ) against ωB97M-V": {"on_each_member's_sign": {"agree": 3, "disagree": 0}, "on_each_pair's_order": {"agree": 3, "disagree": 0}, "mean_difference": -0.0133, "mean_absolute_difference_as_percent_of_the_mean_size": 0.4, "mean_absolute_difference_in_changes_between_members_as_percent_of_their_mean_size": 5.9}, "r²SCAN-D4 against ωB97M-V": {"on_each_member's_sign": {"agree": 3, "disagree": 0}, "on_each_pair's_order": {"agree": 3, "disagree": 0}, "mean_difference": 0.07, "mean_absolute_difference_as_percent_of_the_mean_size": 0.7, "mean_absolute_difference_in_changes_between_members_as_percent_of_their_mean_size": 8.4}, "B2GP-PLYP-D3(BJ) against ωB97M-V": {"on_each_member's_sign": {"agree": 3, "disagree": 0}, "on_each_pair's_order": {"agree": 3, "disagree": 0}, "mean_difference": -0.0267, "mean_absolute_difference_as_percent_of_the_mean_size": 0.2, "mean_absolute_difference_in_changes_between_members_as_percent_of_their_mean_size": 1.0}, "CCSD(T) against ωB97M-V": {"on_each_member's_sign": {"agree": 3, "disagree": 0}, "on_each_pair's_order": {"agree": 3, "disagree": 0}, "mean_difference": 0.0967, "mean_absolute_difference_as_percent_of_the_mean_size": 0.8, "mean_absolute_difference_in_changes_between_members_as_percent_of_their_mean_size": 2.0}}}, {"quantity": "the threshold at 0 K of dissociative attachment, with the electron on what remains, in eV", "methods_and_checks": ["A threshold is the least energy that an electron has to bring for the parts at rest, with no barrier or resonance calculated, and a negative one means that the step gives out energy. Single points in PySCF, in a triple-zeta basis with diffuse functions (quadruple zeta for CCSD(T)), on ωB97X-D3(BJ) structures, with a shared spin–orbit shift and, unless the value is vertical, zero-point energy. A member may never have been made. Each ion has the lowest form that any start reached. Other isomers weren't searched for, and may lie lower. Thresholds of attachment aren't checked against measurements."], "members": [{"member": "e⁻ + GeHF → GeF⁻ + H", "ωB97M-V": 1.9, "PBE0-D3(BJ)": 1.67, "r²SCAN-D4": 1.63, "B2GP-PLYP-D3(BJ)": 1.82, "CCSD(T)": 1.87}, {"member": "e⁻ + GeHFCl → GeFCl⁻ + H", "ωB97M-V": 0.0, "PBE0-D3(BJ)": 0.0, "r²SCAN-D4": 0.07, "B2GP-PLYP-D3(BJ)": 0.01, "CCSD(T)": 0.06}, {"member": "e⁻ + GeHFCl2 → GeFCl2⁻ + H", "ωB97M-V": -0.5, "PBE0-D3(BJ)": -0.47, "r²SCAN-D4": -0.45, "B2GP-PLYP-D3(BJ)": -0.44, "CCSD(T)": -0.34}], "agreement": {"margin": 0.05, "all methods": {"on_each_member's_sign": {"agree": 2, "disagree": 0, "too_close_to_tell": 1}, "on_each_pair's_order": {"agree": 3, "disagree": 0}}, "PBE0-D3(BJ) against ωB97M-V": {"on_each_member's_sign": {"agree": 2, "disagree": 0, "too_close_to_tell": 1}, "on_each_pair's_order": {"agree": 3, "disagree": 0}, "mean_difference": -0.0667, "mean_absolute_difference_as_percent_of_the_mean_size": 10.8, "mean_absolute_difference_in_changes_between_members_as_percent_of_their_mean_size": 10.8}, "r²SCAN-D4 against ωB97M-V": {"on_each_member's_sign": {"agree": 2, "disagree": 0, "too_close_to_tell": 1}, "on_each_pair's_order": {"agree": 3, "disagree": 0}, "mean_difference": -0.05, "mean_absolute_difference_as_percent_of_the_mean_size": 16.2, "mean_absolute_difference_in_changes_between_members_as_percent_of_their_mean_size": 14.2}, "B2GP-PLYP-D3(BJ) against ωB97M-V": {"on_each_member's_sign": {"agree": 2, "disagree": 0, "too_close_to_tell": 1}, "on_each_pair's_order": {"agree": 3, "disagree": 0}, "mean_difference": -0.00333, "mean_absolute_difference_as_percent_of_the_mean_size": 6.2, "mean_absolute_difference_in_changes_between_members_as_percent_of_their_mean_size": 5.8}, "CCSD(T) against ωB97M-V": {"on_each_member's_sign": {"agree": 2, "disagree": 0, "too_close_to_tell": 1}, "on_each_pair's_order": {"agree": 3, "disagree": 0}, "mean_difference": 0.0633, "mean_absolute_difference_as_percent_of_the_mean_size": 10.4, "mean_absolute_difference_in_changes_between_members_as_percent_of_their_mean_size": 7.9}}}]}